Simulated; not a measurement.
{"formula": "Pt4Cu7", "space_group": "P-1", "property": "plasma frequency and Fermi velocity", "method": {"name": "r²SCAN", "program": "The DFT code and BoltzTraP2 26.3.1", "known_error": "In our tests on 28 metals, its plasma frequencies missed the measured ones by 13% in the median and were mostly too high, most of all in the magnets Fe and FeSn, at 1.7 and 2.6 times the measured."}, "notes": ["BoltzTraP2 interpolated the bands from 5722 irreducible k-points. The sums over the Fermi surface are at 300 K, without spin–orbit coupling. The plasma frequency is Drude's, unscreened. All electrons are taken to have one mean free path λ, which isn't calculated. Correlations that make electrons heavier are left out."], "structure": {"cell": {"a": 4.52, "b": 4.612, "c": 7.033, "alpha": 83.96, "beta": 90.13, "gamma": 80.52}, "sites": [["Pt", "2i", 0.0961, 0.4547, 0.1808], ["Pt", "2i", 0.1972, 0.9056, 0.3638], ["Cu", "1a", 0, 0, 0], ["Cu", "2i", 0.271, 0.3664, 0.5458], ["Cu", "2i", 0.3574, 0.8186, 0.7303], ["Cu", "2i", 0.4519, 0.2672, 0.9114]], "relaxed_in": "r²SCAN", "starting_structure": "a calculated one from the Alexandria database"}, "values": {"plasma_frequency_eV": 4.61, "rms_fermi_velocity_1e5_m_per_s": 4.74, "resistivity_times_mean_free_path_1e-16_ohm_m2": 12.2, "lowest_plasma_frequency_eV": 4.29, "highest_plasma_frequency_eV": 4.89, "resistivity_times_mean_free_path_along_best_axis_1e-16_ohm_m2": 11.0, "resistivity_times_mean_free_path_along_worst_axis_1e-16_ohm_m2": 14.3}, "ground_state": {"method": "r²SCAN", "program": "dft", "energy_above_hull_meV_per_atom": 40, "magnetic_order": "none"}, "notes_on_the_results": {"notes": ["The plasma frequency is 4.89 eV at 29° from the normal to the bc plane, 4.63 at 23° from b and 4.29 at 7° from [1−1−1], with a root mean square of 4.61. On their own k-mesh, these sums have 0.47 states per eV and atom at the Fermi level.", "The resistivity times λ is 11.0 × 10⁻¹⁶ Ω m² at 5° from the normal to the ac plane, 11.8 at 17° from [101] and 14.3 at 9° from [10−1], with a harmonic mean of 12.2."]}, "run_times": {"this_property": ["r²SCAN single point with band energies, 16 runs (11 atoms, 336 k-points): from 15 s (bands at 715 k-points) to 54 s (bands at 272 k-points) on 16 vCPUs, summing to 9.7 min.", "BoltzTraP2, band interpolation and Boltzmann transport, 3 runs (11 atoms): from 9 s (6 bands, 272 irreducible k-points) to 33 s (7 bands, 2,042 irreducible k-points) on 4 vCPUs (AMD EPYC), summing to 54 s.", "BoltzTraP2, band interpolation and Boltzmann transport (11 atoms, 7 bands, 5,722 irreducible k-points): 60 s on 32 vCPUs (Intel Xeon).", "Together these used 3.2 vCPU-hours."]}}